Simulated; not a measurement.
{"material": "amorphous Hf₈₅Si₁₀Ta₅ oxide", "nominal_atomic_percent": {"Hf": 28.1, "O": 66.94, "Si": 3.31, "Ta": 1.65}, "how_its_cells_were_made": "The learned potential PET-MAD-S 1.6 cooled 6 melts of about 100 atoms (starting temperature 4100 to 4400 K) at 91 to 97 K/ps, with its pressure corrected to DFT's, to 45% of their starting temperature, and then to 300 K in a few ps. VASP, in r²SCAN+rVV10 without spin, then relaxed each glass's atoms and volume at 0 K. Springs kept the hot anions from pairing. So fast a quench leaves more disorder than a real glass has, and the composition may really crystallise or unmix.", "cell": "Number 2 of 6. One cell's values scatter about the glass's.", "atoms_in_the_cell": {"Hf": 28, "O": 67, "Si": 3, "Ta": 2}, "structure": {"method": "A learned potential's quench, last relaxed in r²SCAN+rVV10 by our DFT code.", "cubic_cell_side_angstrom": 10.539, "positions_angstrom": {"Hf": [[7.89, 8.02, 7.4], [7.97, 8.37, 4.34], [1.67, 4.02, 9.72], [5.93, 10.31, 9.77], [9.71, 7.07, 9.98], [9.22, 2.21, 9.07], [0.43, 7.97, 2.69], [3.98, 2.47, 4.62], [6.61, 5.5, 4.74], [4.98, 8.52, 7.17], [0.18, 9.72, 8.08], [3.98, 7.26, 4.12], [2.42, 6.96, 9.58], [8.51, 9.99, 1.51], [6.22, 2.61, 7.14], [3.53, 5.29, 6.96], [6.69, 7.25, 1.73], [1.06, 0.97, 0.15], [2.39, 10.08, 4.94], [6.57, 5.35, 8.99], [0.9, 2.65, 6.39], [4.39, 4.83, 1.61], [9.04, 4.95, 2.34], [7.19, 2.47, 3.8], [9.3, 5.14, 6.71], [3.89, 1.53, 1.72], [3.41, 1.23, 8.12], [1.53, 4.52, 3.8]], "O": [[9.0, 9.82, 6.35], [8.43, 1.07, 3.13], [8.48, 6.12, 8.53], [3.91, 8.26, 10.2], [1.44, 2.46, 4.34], [9.81, 8.42, 0.97], [7.86, 1.45, 7.77], [3.97, 8.86, 5.44], [0.15, 2.8, 10.35], [1.86, 7.76, 1.04], [4.76, 10.41, 0.92], [7.48, 3.43, 9.68], [4.55, 1.72, 6.43], [10.23, 1.19, 7.42], [7.42, 4.3, 6.97], [5.74, 5.87, 0.22], [6.64, 9.39, 8.23], [2.18, 6.53, 5.46], [7.1, 8.83, 0.31], [2.41, 8.55, 3.35], [10.46, 7.64, 4.64], [3.59, 7.17, 7.84], [5.35, 1.63, 8.86], [7.28, 1.11, 0.3], [5.04, 4.33, 7.99], [2.34, 0.05, 1.44], [8.24, 6.69, 3.1], [3.27, 3.31, 2.68], [6.68, 8.77, 5.89], [4.62, 7.69, 2.12], [10.51, 3.42, 2.69], [0.94, 8.16, 9.17], [2.17, 2.89, 8.04], [0.25, 4.48, 5.47], [3.06, 5.18, 0.13], [9.15, 8.66, 8.77], [2.22, 0.98, 6.34], [5.29, 3.01, 0.78], [1.76, 0.21, 8.96], [0.54, 5.67, 10.22], [3.46, 0.72, 3.69], [7.06, 9.15, 2.69], [10.43, 6.8, 7.05], [10.08, 3.64, 7.86], [9.42, 9.22, 3.17], [8.2, 4.25, 4.15], [0.31, 5.91, 2.72], [10.31, 0.74, 1.68], [5.45, 1.92, 3.11], [6.09, 7.32, 3.94], [7.76, 3.28, 1.76], [2.71, 2.26, 0.09], [5.98, 5.18, 2.77], [2.87, 3.96, 5.52], [7.24, 1.4, 5.56], [9.62, 1.89, 5.29], [6.18, 6.97, 7.93], [4.23, 9.95, 8.33], [8.08, 6.62, 5.75], [2.01, 5.38, 8.25], [1.3, 8.92, 6.45], [3.15, 5.7, 3.1], [9.82, 0.38, 9.76], [5.74, 3.54, 5.1], [4.83, 6.12, 5.63], [8.37, 6.03, 0.71], [0.72, 0.03, 4.03]], "Si": [[8.69, 0.92, 6.36], [0.87, 7.41, 5.92], [6.88, 2.71, 0.52]], "Ta": [[3.36, 8.88, 1.31], [10.36, 1.54, 3.43]]}}, "density": {"method": "The volume that VASP's r²SCAN+rVV10 gave after the learned potential's quench.", "known_error": "It was 4% from the measured density (root mean square) in 45 oxide glasses and dense films.", "g_per_cm3": 9.24}, "thermal_conductivity": {"method": "Calculated by the harmonic theory of Allen and Feldman, in r²SCAN+rVV10 without spin, by our plane-wave PAW DFT code. That relaxed the cell's atoms again at its volume, to 0.003 eV/Å, and found its force constants by perturbation theory, at 500 eV and Γ. They were interpolated to 4×4×4 wavevectors, with the long-ranged forces of the Born charges. A mode's diffusivity sums its couplings to the others by the heat flux, and we gave that sum's delta function a Gaussian's standard deviation of 1.2 meV, which is four spacings of the lower half of the modes. The modes have Bose–Einstein statistics, and the structure is frozen at every temperature. Anharmonicity, the long free paths of sound waves, any electrons' heat and a film's interfaces are left out.", "known_error": "It usually reads low, and it failed its check on films. For about 55 bulk oxide glasses at room temperature, it gave a median 0.8 of the measured value, and 0.65 to 1.1 for eight in ten. About a quarter of those were measured as diffusivities, which we multiplied by our own heat capacities. For 19 oxide and nitride films the median was 0.8 too, but that range was 0.5 to 1.6, and it predicted the changes between one laboratory's films no better than assuming none. In–Zn and In–Ga–Zn oxides read 0.45 to 0.75, and no oxide of Hf or Zr could be checked. Other temperatures are nearly unchecked, and the cold values can be much lower still, as Si₃N₄'s was at 100 K.", "at_300_k_w_per_m_k": 0.88, "along_x_y_and_z_at_300_k_w_per_m_k": [0.897, 0.832, 0.911], "by_temperature_w_per_m_k": {"100 K": 0.417, "150 K": 0.582, "200 K": 0.712, "250 K": 0.809, "300 K": 0.88, "400 K": 0.97, "500 K": 1.02, "600 K": 1.05}}, "dielectric_response": {"method": "Perturbation theory in r²SCAN+rVV10 by our DFT code, on a shifted 2×2×2 mesh, with the ions' part from the harmonic modes at Γ. One soft mode can dominate that part in a cell.", "known_error": "These weren't themselves checked against measurements. In 356 oxide cells both constants were a median 2% above those of a method in VASP, whose static constant erred by about 25% against measured oxides. That one was 1.6 to 1.8 times too high for five of nine films with much La or Zr, and only 0.4 to 0.6 of the four highest measured constants, those of Nb₂O₅, SrTa₂O₆, LaLuO₃ and a bismuth borate.", "electronic_dielectric_constant": 4.4, "static_dielectric_constant": 20.1, "mean_born_charges_e": {"Hf": 5.05, "O": -2.45, "Si": 3.65, "Ta": 5.78}}, "run_times": ["r²SCAN+rVV10 relaxation, perturbation theory with a field and Allen–Feldman sums in our DFT code (100 atoms): 821 s on 16 vCPUs (AMD EPYC)."]}